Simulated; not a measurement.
{"formula": "Cs2CdSn3Se8", "space_group": "P2_12_12_1", "property": "point defect", "of": {"defect": "Co on Sn's site", "site": ["Sn", "4a", 0.2341, 0.4258, 0.9847]}, "method": {"name": "DD-RSH-CAM supercell at one k-point, with the atoms held where r²SCAN+rVV10 left them after a search in PBEsol, and corrected for its size", "program": "VASP 6.6.1, with our DFT code for the band gap and the permittivities, and pydefect 0.10.1 for the correction", "known_error": "Only four levels of V to Ni in semiconductors were checked, which were 0.5 eV from measured ones on average and up to 1.2."}, "notes": ["Charges from +1 to −3 were calculated, in a supercell of 112 atoms whose images lie 15.0 Å apart. There, at one mean-value k-point, away from Γ, VASP relaxed 30 defect structures with PBEsol, and then, with r²SCAN+rVV10, the best at each charge that the defect held. A relaxation stops, often at its first step in the second functional, once it is predicted to gain under 4 meV more in the first or 8 meV in the second, and that gain is counted. One that runs out of steps may have up to 50 meV left. The size correction (after Kumagai and Oba) uses a static permittivity taken as 7.8 to 11.7 by axis. In our DFT code's perturbation theory with r²SCAN a polar vibration is too near zero in frequency to fix the permittivity, and that vibration is taken as real and very soft. Of three sites it is on the one that is lowest at a charge of −1, by 0.03 and 0.17 eV in PBEsol. Its other charges were started only there, and on another site its levels may differ.", "Where Co has a partly filled d or f shell, its levels are less sure, since its structures and spins come from semilocal functionals, and a hybrid too can misplace such a shell.", "Only the nearest neighbours are listed, so longer bonds may be left out.", "The remaining notes are on the crystal's structure and ground state.", "The gap in r²SCAN+rVV10 is typically 20 to 30% too narrow, by our tests."], "caution": "Some of these results are doubtful; see the notes after them.", "values": {"host_band_gap_eV": 2.6, "stable_charges": [0, -1, -2], "transition_levels": [{"charges": "0/-1", "above_valence_band_eV": 0.53, "below_conduction_band_eV": 2.08}, {"charges": "-1/-2", "above_valence_band_eV": 1.25, "below_conduction_band_eV": 1.36}]}, "structure": {"cell": {"a": 7.962, "b": 12.67, "c": 18.559}, "sites": [["Cs", "4a", 0.2442, 0.1844, 0.1565], ["Cs", "4a", 0.249, 0.8787, 0.0499], ["Cd", "4a", 0.0169, 0.9978, 0.3461], ["Sn", "4a", 0.0077, 0.479, 0.6535], ["Sn", "4a", 0.2341, 0.4258, 0.9847], ["Sn", "4a", 0.2393, 0.4433, 0.3231], ["Se", "4a", 0.0088, 0.1163, 0.9499], ["Se", "4a", 0.0151, 0.107, 0.7376], ["Se", "4a", 0.0253, 0.8751, 0.2298], ["Se", "4a", 0.0337, 0.8682, 0.4587], ["Se", "4a", 0.2358, 0.6323, 0.1588], ["Se", "4a", 0.2352, 0.6239, 0.9542], ["Se", "4a", 0.2411, 0.8596, 0.8506], ["Se", "4a", 0.2411, 0.6418, 0.3546]], "relaxed_in": "r²SCAN+rVV10", "starting_structure": "a measured one from the Crystallography Open Database"}, "ground_state": {"method": "r²SCAN+rVV10", "program": "our DFT code", "energy_above_hull_meV_per_atom": 0, "magnetic_order": "none"}, "notes_on_the_results": {"notes": ["VASP then ran DD-RSH-CAM on five of the defect's structures and on the perfect cell, with the atoms held. Those are the states that were stable in r²SCAN or might become so, with any other spin that lay lowest in PBEsol but that neither of the two could hold, and the hybrid hasn't tested any other charge. The valence-band top is the perfect cell's highest level, moved by r²SCAN's step from its k-point to the true top, and the gap of 2.6 eV is DD-RSH-CAM's by our DFT code. These values leave out spin–orbit coupling, which narrows the ground state's gap by 0.08 eV. DD-RSH-CAM's share of exact exchange falls from 100% at short range to 18% at long range, which is the inverse of the crystal's electronic permittivity, and is half way between at 0.4 Å.", "As the Fermi level rises through the gap, the defect's charge goes from 0 to −1, then −2. (0/−1) lies 0.53 eV above the valence-band top and 2.08 eV below the conduction-band bottom. (−1/−2) lies 1.25 eV above the valence-band top and 1.36 eV below the conduction-band bottom. No positive state was found to be stable in the gap.", "Counting from the valence-band top, the study from r²SCAN+rVV10's energies, in HSE06's gap of 2.0 eV, has (+1/0) at 0.43 eV; (0/−1) at 0.87 eV; (−1/−2) at 1.68 eV. That puts (+1/0) 1.58 eV, (0/−1) 1.15 eV and (−1/−2) 0.33 eV below HSE06's conduction-band bottom.", "At a charge of −1, with four unpaired electrons and 81% of the atoms' spin on one Co, it has 4 Se at 2.31 to 2.41 Å, where Sn had 4 Se at 2.49 to 2.57 Å. At a charge of −2, with three unpaired electrons and 98% of the atoms' spin on one Co, it has 4 Se at 2.38 to 2.47 Å, where Sn had 4 Se at 2.49 to 2.57 Å. At a charge of 0, with one unpaired electron and 67% of the atoms' spin on one Co, it has 4 Se at 2.21 to 2.32 Å, where Sn had 4 Se at 2.49 to 2.57 Å, and lies 0.3 Å off the site.", "At a charge of 0, DD-RSH-CAM leaves a force of 2.0 eV/Å, net of any in the perfect cell, on an atom, so that state might gain up to some tenths of an eV by relaxing.", "In r²SCAN another spin lay about as low at a charge of 0. The hybrid may not have been run with that spin, so such a charge may be more stable than it seems here."]}, "run_times": {"this_property": ["Our DFT code, r²SCAN DFPT permittivity and Born charges with their ground state (56 atoms, 12 k-points, 24-point k-mesh for the density and further k-points of its own for the field's response): 10 min on 16 vCPUs (AMD EPYC).", "Our DFT code, RPA@r²SCAN dielectric matrix at one q-point with its ground state (56 atoms, 1 k-point, 7,810 empty bands, 100 eV screening cutoff): 90 min on 16 vCPUs (Intel Xeon).", "Our DFT code, DD-RSH-CAM single point (56 atoms, 4 k-points): 16 min on 32 vCPUs (AMD EPYC).", "Our DFT code, DD-RSH-CAM's screened stand-in single point with band energies (56 atoms, 4 k-points, bands at 1 k-point): 18 min on 32 vCPUs (AMD EPYC).", "Our DFT code, r²SCAN single point, 2 runs (56 atoms): 22 s (6 k-points) and 2.6 min (24 k-points) on 16 vCPUs.", "Our DFT code, r²SCAN single point with band energies, 3 runs (56 atoms, 6 k-points): from 2.4 min (bands at 27 k-points) to 6.4 min (bands at 14 k-points) on 16 vCPUs (Intel Xeon), summing to 13 min.", "Our DFT code, HSE06 single point with band energies (56 atoms, 4 k-points, bands at 1 k-point): 24 min on 32 vCPUs (Intel Xeon).", "Our DFT code, r²SCAN single point with band energies (56 atoms, 18 k-points, bands at 4 k-points): 55 s on 16 vCPUs (AMD EPYC).", "Our DFT code, r²SCAN DFPT Γ-point phonons, permittivity and Born charges with their ground state (56 atoms, 12 k-points, 24-point k-mesh for the density and further k-points of its own for the field's response): 31 min on 16 vCPUs (AMD EPYC).", "pydefect, finite-size charge corrections, 36 runs: 2 to 4 s each on 4 vCPUs, summing to 89 s.", "Its runs, timed or not, include those on the perfect crystal, and the semilocal search for the defect's structures."]}}